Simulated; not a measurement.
{"formula": "KSrBO3", "space_group": "P6_3/mmc", "property": "spin–orbit splittings at the band edges", "method": {"name": "r²SCAN with spin–orbit coupling", "program": "dft", "known_error": "In our tests on 11 semiconductors with no atom heavier than tellurium, r²SCAN's split-off energies were typically 5% under the measured ones (in Carrier and Wei, arXiv:cond-mat/0403409), while its gaps are usually too narrow, and its spin splittings have had only one test against measurement (Sakano et al., arXiv:1205.3005)."}, "notes": ["The bands, and so the gap, were made self-consistent with spin–orbit coupling, with no atom moved.", "The crystal has an inversion, which with time reversal keeps every level twofold, so no band's spins are split.", "The remaining notes are on the crystal's structure and ground state.", "The gap in r²SCAN is typically 20 to 30% too narrow, by our tests."], "values": {"r²SCAN_gap_without_the_coupling_eV": 3.46, "r²SCAN_gap_with_the_coupling_eV": 3.46, "valence_top_at": "Γ", "conduction_bottom_at": "Γ", "valence_spin_splitting_meV": 0, "valence_spin_splitting_coefficient_α_eV_Å": 0, "conduction_spin_splitting_meV": 0, "conduction_spin_splitting_coefficient_α_eV_Å": 0}, "structure": {"cell": {"a": 5.619, "c": 6.705}, "sites": [["K", "2c", "1/3", "2/3", 0.25], ["Sr", "2a", 0, 0, 0], ["B", "2d", "1/3", "2/3", 0.75], ["O", "6h", 0.8091, 0.6182, 0.25]], "relaxed_in": "r²SCAN", "starting_structure": "a calculated one from the Alexandria database"}, "ground_state": {"method": "r²SCAN", "program": "dft", "energy_above_hull_meV_per_atom": 17, "magnetic_order": "none"}, "notes_on_the_results": {"notes": ["Without the coupling, neither edge is a threefold level that lies clear of the other bands, so no split-off energy is given."]}, "run_times": {"this_property": ["r²SCAN+SOC single point with band energies (12 atoms, 4×4×4 k-mesh, with a search for the band edges over many further k-points): 6 s on 16 vCPUs (AMD EPYC)."]}}